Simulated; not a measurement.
{"formula": "PaCuPO", "space_group": "P4/nmm", "property": "relaxed structure and formation energy", "method": {"name": "r²SCAN", "program": "dft", "known_error": "On compounds of Pa to Cm in our tests, with or without rVV10, it missed over 50 measured formation enthalpies by 0.07 to 0.08 eV per atom and 147 volumes by 2.2% on average. Its competing phases and elements may have used any of our builds. Put on one zero, their energies agreed within 0.13 meV per atom in nine of ten, but about one magnetic run in fifty ended in another state."}, "notes": ["A learned potential took the relaxation's first steps, and DFT finished it. No distortion of lower symmetry was looked for, except any that an order of spins or orbitals brings, so the crystal may be unstable against one.", "The values with spin–orbit coupling rest on a further run, with no atom moved and the spins started along c. All the others leave it out. With Pa to Cm we haven't tested the coupling's effect on the formation energy against measurement, and it can differ much between functionals and between programs.", "The hull is built from a list of measured and predicted phases of these elements, in the same method. Most of those were relaxed by a learned potential and then loosely by DFT, which in a few left the potential's cell as it was.", "In our tests the cohesive energies of 22 transition metals missed by 0.4 eV per atom on average, and a compound carries its elements' errors in proportion.", "In our tests the cohesive energies of Th to Cm missed by up to 1 eV per atom.", "The states at the Fermi level are averaged over about 0.1 eV.", "Our list of phases has no other structure of this formula, so none was compared.", "Few compounds of Pa have been made, so a missing competing phase is likelier than usual.", "A partly filled 5f shell has several states in r²SCAN, and a calculation can end in one that is up to 0.1 eV per atom above the lowest, with another gap and another ranking of the magnetic orders. In our tests, r²SCAN's volumes for metals with moments on uranium, plutonium or americium ran from 6% too small to 15% too large.", "Protactinium has no stable isotope, so this crystal is radioactive.", "DFT can miss strong correlation in the 5f bands of protactinium, so the real states at the Fermi level may be quite different.", "r²SCAN can give a metal moments that are too large, or that the real one lacks, and can choose the wrong order."], "caution": "Some of these results are doubtful; see the notes after them.", "structure": {"origin_choice": 2, "cell": {"a": 3.779, "c": 8.288}, "sites": [["Pa", "2c", 0.25, 0.25, 0.3336], ["Cu", "2a", 0.75, 0.25, 0], ["P", "2c", 0.25, 0.25, 0.8253], ["O", "2b", 0.75, 0.25, 0.5]], "relaxed_in": "r²SCAN", "before_relaxation": {"source": "a calculated one from the Alexandria database", "space_group": "P4/nmm", "origin_choice": 2, "cell": {"a": 3.774, "c": 8.3}, "sites": [["Pa", "2c", 0.25, 0.25, 0.3321], ["Cu", "2a", 0.75, 0.25, 0], ["P", "2c", 0.25, 0.25, 0.8228], ["O", "2b", 0.75, 0.25, 0.5]]}}, "values": {"formation_energy_eV_per_atom": -1.95, "energy_above_hull_meV_per_atom": 0, "cohesive_energy_eV_per_atom": 6.07, "band_gap_eV": 0.0, "states_at_fermi_level_per_eV_per_atom": 0.48, "unenhanced_sommerfeld_coefficient_mJ_per_K2_per_mol_of_atoms": 1.13, "density_g_per_cm3": 9.58, "volume_Å3_per_atom": 14.8, "magnetic_order": "ferromagnetic", "kind_of_order_is_decided_in_this_method": true, "net_moment_μB_per_formula_unit": 0.87, "formation_energy_with_spin_orbit_eV_per_atom": -1.961, "band_gap_with_spin_orbit_eV": 0.0, "states_at_fermi_level_with_spin_orbit_per_eV_per_atom": 0.65, "dimensions_of_bonding": 3, "is_polar": false, "nearest_neighbours_Å": {"Pa–O": 2.34, "Cu–P": 2.38}, "neighbours": {"Pa": "4 O at 2.34 Å, 4 P at 2.98 Å and 4 Cu at 3.35 Å", "Cu": "4 P at 2.38 Å, 4 Cu at 2.67 Å and 4 Pa at 3.35 Å [CuP₄ tetrahedron, angles 105 to 112°]", "P": "4 Cu at 2.38 Å and 4 Pa at 2.98 Å", "O": "4 Pa at 2.34 Å"}, "shortest_distances_of_other_pairs_Å": {"Pa–Pa": 3.78}, "lowest_mixture_of_other_formulas": [{"formula": "PaCu2P2", "space_group": "P-3m1", "share_of_atoms": 0.625, "formation_energy_eV_per_atom": -0.742, "structure_is_by_analogy": true}, {"formula": "PaO2", "space_group": "Fm-3m", "share_of_atoms": 0.375, "formation_energy_eV_per_atom": -3.833, "structure_is_from": "the Materials Project"}], "energy_above_that_mixture_meV_per_atom": -48}, "notes_on_the_results": {"notes": ["Through its 4 P and 4 O, Pa shares faces with 4 Pa, edges with 4 Pa and 4 Cu, and corners with 4 Pa and 8 Cu. Through its 4 P, Cu shares edges with 4 Pa and 4 Cu, and corners with 8 Pa and 4 Cu (Cu–P–Cu 105°).", "The formation energy is relative to tetragonal Pa, fcc Cu, black P (measured enthalpies usually start from red P or else from white P, which lies higher) and O₂ molecules.", "The relaxed crystal is itself among the listed phases, one built by analogy with a form of NpCuPO.", "The moments on protactinium are the spins alone, without the orbital moment, which opposes the spin and is usually as large or larger. The real moments on protactinium, and their order, may be quite different, and in many such metals they vanish.", "Spin–orbit coupling's change in the states at the Fermi level is so large that it may come from a sharp peak in the density of states, and is then unreliable."]}, "run_times": {"relaxation_and_ground_state": ["The learned potential PET-MAD, first guess at the structure, which DFT may not use (8 atoms): 9 s on 4 vCPUs (Intel Xeon).", "r²SCAN single point, 9 runs: from 6 s (8 atoms, 72 k-points, spin-polarised) to 43 s (8 atoms, 784 k-points, spin-polarised) on 4 vCPUs (Intel Xeon), summing to 2.8 min.", "r²SCAN single point, 4 runs (spin-polarised): from 10 s (16 atoms, 392 k-points) to 62 s (32 atoms, 96 k-points, light settings) on 16 vCPUs, summing to 1.9 min.", "r²SCAN relaxation, 2 runs (spin-polarised): 7 s (8 atoms, 294 k-points, 6 steps) and 20 s (16 atoms, 196 k-points, 5 steps) on 16 vCPUs.", "r²SCAN single point, 2 runs (spin-polarised, light settings): 2.3 min (8 atoms, 294 k-points) and 2.4 min (16 atoms, 196 k-points) on 4 vCPUs (Intel Xeon).", "r²SCAN single point with band energies (8 atoms, 784 k-points, bands at 186 k-points, spin-polarised): 19 s on 16 vCPUs (Intel Xeon).", "r²SCAN single point with density of states (8 atoms, 144 k-points, 1,152-point k-mesh for the density of states, spin-polarised): 18 s on 4 vCPUs (Intel Xeon).", "r²SCAN+SOC single point with density of states (8 atoms, 144 k-points, 1,152-point k-mesh for the density of states): 28 s on 16 vCPUs (Intel Xeon).", "Together these used 82 vCPU-minutes."]}}